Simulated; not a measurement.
{"formula": "Ti2CrCoRh2Al2", "space_group": "P-4m2", "property": "plasma frequency and Fermi velocity", "method": {"name": "r²SCAN", "program": "The DFT code and BoltzTraP2 26.3.1", "known_error": "In our tests on 28 metals, its plasma frequencies missed the measured ones by 13% in the median and were mostly too high, most of all in the magnets Fe and FeSn, at 1.7 and 2.6 times the measured."}, "notes": ["BoltzTraP2 interpolated the bands from 432 irreducible k-points. The sums over the Fermi surface are at 300 K, without spin–orbit coupling. The plasma frequency is Drude's, unscreened. All electrons are taken to have one mean free path λ, which isn't calculated. Correlations that make electrons heavier are left out.", "These are the figures of the magnetic order that is given, and can change much with that order.", "The remaining notes are on the crystal's structure and ground state.", "r²SCAN puts the magnetic metals Cr, Fe and Co too low in energy beside many of their compounds, so one that has been made can seem unstable, most of all where that element is among its competing phases.", "r²SCAN can give a metal moments that are too large, or that the real one lacks, and can choose the wrong order."], "caution": "Some of these results are doubtful; see the notes after them.", "structure": {"cell": {"a": 4.255, "c": 6.069}, "sites": [["Ti", "2g", 0, 0.5, 0.2559], ["Cr", "1a", 0, 0, 0], ["Co", "1c", 0.5, 0.5, 0.5], ["Rh", "1b", 0.5, 0.5, 0], ["Rh", "1d", 0, 0, 0.5], ["Al", "2g", 0, 0.5, 0.7402]], "relaxed_in": "r²SCAN", "starting_structure": "a calculated one from the Open Quantum Materials Database"}, "values": {"plasma_frequency_eV": 0.89, "rms_fermi_velocity_1e5_m_per_s": 1.51, "resistivity_times_mean_free_path_1e-16_ohm_m2": 107, "lowest_plasma_frequency_eV": 0.86, "highest_plasma_frequency_eV": 0.91, "resistivity_times_mean_free_path_along_best_axis_1e-16_ohm_m2": 102, "resistivity_times_mean_free_path_along_worst_axis_1e-16_ohm_m2": 119, "spin_polarisation_of_current_percent": -98}, "ground_state": {"method": "r²SCAN", "program": "dft", "energy_above_hull_meV_per_atom": 10, "magnetic_order": "ferrimagnetic"}, "notes_on_the_results": {"notes": ["The plasma frequency is 0.91 eV in the ab plane and 0.86 along c, with a root mean square of 0.89.", "The resistivity times λ is 102 × 10⁻¹⁶ Ω m² in the ab plane and 119 along c, with a harmonic mean of 107.", "The mean plasma frequency is 0.08 eV for the majority spin and 0.89 eV for the minority spin, which add in squares. In these sums the two spins have 0.00 and 0.18 states per eV and atom. With one relaxation time, the current's spin polarisation is 98%, in favour of the minority spin.", "In this method it has few carriers, whose number rests on a slight overlap of the bands, so these figures are only rough."]}, "run_times": {"this_property": ["r²SCAN single point with band energies, 5 runs (8 atoms, 768 k-points, spin-polarised): from 15 s (bands at 180 k-points) to 30 s (bands at 320 k-points) on 16 vCPUs (AMD EPYC), summing to 1.9 min.", "BoltzTraP2, band interpolation and Boltzmann transport, 3 runs (8 atoms, 9 bands): from 4 s (75 irreducible k-points) to 4 s (432 irreducible k-points) on 4 vCPUs (AMD EPYC), summing to 12 s.", "Together these used 31 vCPU-minutes."]}}